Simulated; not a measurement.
{"formula": "NiCoCm2O6", "space_group": "R-3", "property": "relaxed structure and formation energy", "method": {"name": "r²SCAN+U (U = 2.4 eV on Ni and 2.3 eV on Co)", "program": "dft", "known_error": "On oxides and halides with a U in our tests, it missed measured formation enthalpies by 0.03 eV per atom and volumes by 1% on average."}, "notes": ["DFT took every step of the relaxation. No distortion of lower symmetry was looked for, except any that an order of spins or orbitals brings, so the crystal may be unstable against one.", "The values with spin–orbit coupling rest on a further run, with no atom moved and the spins started along c. All the others leave it out. With Pa to Cm we haven't tested the coupling's effect on the formation energy against measurement, and it can differ much between functionals and between programs.", "The hull is built from a list of measured and predicted phases of these elements, in the same method. Most of those were relaxed by a learned potential and then loosely by DFT, which in a few left the potential's cell as it was.", "The energies of the metals with a U, and of O₂, F₂ and Cl₂, each have a shift that is fitted to measured formation enthalpies.", "The density takes Cm's mass number as 247.", "Nearly all the compounds of Cm from which the hull is built are copies of like elements' compounds, so a missing competing phase is likelier than usual.", "Curium has no stable isotope, so this crystal is radioactive.", "In our tests on oxides, the gap in r²SCAN with a U missed measured ones by 0.5 eV on average, and was about as often too wide as too narrow.", "With spin–orbit coupling a gap in r²SCAN+U is usually too narrow, so it needn't be nearer the real one than the gap without.", "r²SCAN+U can choose the wrong magnetic order, or give one to a crystal that really has none."], "caution": "Some of these results are doubtful; see the notes after them.", "values": {"formation_energy_eV_per_atom": -2.383, "energy_above_hull_meV_per_atom": 32, "band_gap_eV": 0.75, "gap_is_direct": false, "least_direct_gap_eV": 1.1, "density_g_per_cm3": 10.62, "volume_Å3_per_atom": 11.07, "magnetic_order": "ferrimagnetic", "kind_of_order_is_decided_in_this_method": true, "net_moment_μB_per_formula_unit": 3.0, "formation_energy_with_spin_orbit_eV_per_atom": -2.368, "band_gap_with_spin_orbit_eV": 0.46, "dimensions_of_bonding": 3, "is_polar": false, "nearest_neighbours_Å": {"Co–O": 1.9, "Ni–O": 2.01, "Cm–O": 2.32}, "neighbours": {"Ni": "6 O at 2.01 Å [NiO₆ octahedron, angles 86 to 94°]", "Co": "6 O at 1.90 Å [CoO₆ octahedron]", "Cm": "9 O (3 at 2.32, 3 at 2.63 and 3 at 2.74 Å) [3 more O at 3.15 Å]", "O": "1 Co at 1.90 Å, 1 Ni at 2.01 Å (Co–O–Ni 155°) and 3 Cm (1 at 2.32, 1 at 2.63 and 1 at 2.74 Å)"}, "shortest_distances_of_other_pairs_Å": {"Co–Cm": 3.18, "Ni–Cm": 3.22, "Cm–Cm": 3.79, "Ni–Co": 3.81}, "lowest_mixture_of_other_formulas": [{"formula": "Cm11O20", "space_group": "P-1", "share_of_atoms": 0.517, "formation_energy_eV_per_atom": -3.302, "structure_is_by_analogy": true}, {"formula": "Co3O4", "space_group": "Fd-3m", "share_of_atoms": 0.233, "formation_energy_eV_per_atom": -1.309, "structure_is_from": "the Materials Project"}, {"formula": "NiO", "space_group": "Fm-3m", "share_of_atoms": 0.2, "formation_energy_eV_per_atom": -1.234, "structure_is_from": "the Materials Project"}, {"formula": "CmO2", "space_group": "Fm-3m", "share_of_atoms": 0.05, "formation_energy_eV_per_atom": -3.125}], "energy_above_that_mixture_meV_per_atom": 32}, "structure": {"cell": {"a": 5.474, "c": 12.797}, "sites": [["Ni", "3a", 0, 0, 0], ["Co", "3b", 0, 0, 0.5], ["Cm", "6c", 0, 0, 0.2517], ["O", "18f", 0.0138, 0.4314, 0.2496]], "relaxed_in": "r²SCAN+U (U = 2.4 eV on Ni and 2.3 eV on Co)", "before_relaxation": {"source": "a guess, made by putting other elements into another crystal's structure, with its cell estimated from like compounds, by learned potentials and a fit to DFT's volumes", "space_group": "R-3", "cell": {"a": 5.418, "c": 12.744}, "sites": [["Ni", "3a", 0, 0, 0], ["Co", "3b", 0, 0, 0.5], ["Cm", "6c", 0, 0, 0.2531], ["O", "18f", 0.018, 0.4299, 0.2494]]}}, "notes_on_the_results": {"notes": ["One compound that might be among its lowest competing phases, Co₃Cm₄O₁₀ (structure by analogy, space group P2_1/c, with 68 atoms in its primitive cell), went uncalculated, so the energy above the hull may be too low.", "Through its 6 O, Ni shares faces with 2 Cm, edges with 6 Cm, and corners with 6 Co. Through its 6 O, Co shares faces with 2 Cm, edges with 6 Cm, and corners with 6 Ni. Through its 9 O, Cm shares faces with 1 Ni and 1 Co, edges with 3 Ni, 3 Co and 6 Cm, and corners with 6 Cm.", "The formation energy is relative to Ni's fitted energy, Co's fitted energy, antiferromagnetic distorted double hcp Cm and O₂'s fitted energy.", "Another structure of this formula, one built by analogy with a form of Sm₂NiCoO₆, in space group P2_1/c, lies 13 meV per atom below the crystal. That structure has a formation energy of −2.395 eV per atom and 11.2 Å³ per atom, and is listed with 20 atoms in its primitive cell. On its own mesh of k-points, that structure's gap is 0.6 eV in r²SCAN+U (a full calculation may find another magnetic order, and a gap that differs by about 1 eV).", "The relaxed crystal is itself among the listed phases, one built by analogy with a form of La₂NiCoO₆.", "Occupations of the d shells' natural orbitals, out of 1 for each spin, with U = 2.3 eV on Co and 2.4 eV on Ni: Ni, majority 1.00 × 2, 0.99, 0.95 × 2 and minority 0.99 × 3, 0.18 × 2; Co, majority 1.00 × 3, 0.65 × 2 and minority 0.99 × 2, 0.32 × 2, 0.17.", "The electrons with a U may settle in several states, and this is the lowest that a search found in this cell.", "The band gap is indirect, from the zone-boundary point k = (0.5, 0, 0.5) to a point near k = (0.01, 0.36, 0.83). Both edges of the gap belong to the majority spin. The least direct gap within one spin lies at the zone-boundary point k = (0.5, 0, 0.5). Here k is in the reciprocal axes of the conventional cell."]}, "run_times": {"relaxation_and_ground_state": ["r²SCAN+U single point, 28 runs (spin-polarised): from 26 s (10 atoms, 4×4×4 k-mesh) to 2.3 min (10 atoms, 7×7×7 k-mesh) on 4 vCPUs (Intel Xeon), summing to 36 min.", "r²SCAN+U single point, 7 runs (spin-polarised): from 20 s (20 atoms, 108 k-points, light settings) to 2.5 min (40 atoms, 64 k-points, light settings) on 16 vCPUs (Intel Xeon), summing to 6.5 min.", "r²SCAN+U search for the lowest filling of the orbitals, 3 runs (10 atoms, 3×3×3 k-mesh, spin-polarised, light settings): 22 s to 2.4 min each on 4 vCPUs (Intel Xeon), summing to 4.2 min.", "r²SCAN+U relaxation, 7 runs (spin-polarised): from 29 s (10 atoms, 98 k-points, 8 steps) to 7.8 min (20 atoms, 48 k-points, 12 steps) on 16 vCPUs, summing to 20 min.", "r²SCAN+U single point with band energies, 3 runs (10 atoms, 7×7×7 k-mesh, spin-polarised): from 32 s (bands at 15 k-points) to 79 s (bands at 175 k-points) on 16 vCPUs (Intel Xeon), summing to 2.6 min.", "r²SCAN+U single point with band energies (10 atoms, 5×5×5 k-mesh, bands at 14 k-points, spin-polarised): 1.8 min on 4 vCPUs (Intel Xeon).", "r²SCAN+U+SOC single point with band energies, 2 runs (10 atoms, 5×5×5 k-mesh): 1.8 min (bands at 14 k-points) and 5.5 min (with a search for the band edges over many further k-points) on 16 vCPUs (Intel Xeon).", "Together these used 13 vCPU-hours."]}}